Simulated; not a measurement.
{"formula": "HoSI", "space_group": "Pmmn", "property": "dielectric response", "method": {"name": "r²SCAN perturbation theory for the field, and r²SCAN+rVV10 finite displacements for the vibrations, at 0 K", "program": "our DFT code", "known_error": "In our tests against measurements, in r²SCAN, electronic permittivities of main-group and closed-shell compounds were typically 4% too high (65 crystals), and static ones under 20 were 4% off (85, mostly measured at room temperature), but no tested crystal had 4f in the core without being an oxide."}, "notes": ["The indices and the reflectance, at normal incidence, hold well below the gap and above the vibrations, and the polarisability is by Clausius and Mossotti's relation. A single permittivity is a mean over directions, and the single index and the reflectance follow from the mean electronic permittivity. The principal indices are listed lowest first, and the birefringence is their spread.", "Tensors have x along a and y in the plane of a and b, and a Born tensor is that of the atom at its site's listed position, with a row for each direction of the field.", "The listed frequencies are harmonic, at Γ and transverse, with each degenerate set given once. Stability away from Γ wasn't calculated.", "The values leave out spin–orbit coupling.", "The remaining notes are on the crystal's structure and ground state.", "Ho is calculated as trivalent, with its 4f electrons held in the core, so their moment and levels are left out. Its PAW file is pslibrary's, regenerated with an added f projector that was set by agreement with VASP.", "The gap in r²SCAN+rVV10 is usually too narrow, but the 4f levels that are left out, above all Pr's and Tb's, can really lie inside a wide gap, and make the real one narrower still.", "With spin–orbit coupling a gap in r²SCAN+rVV10 is usually too narrow, so it needn't be nearer the real one than the gap without.", "The ground state's values with spin–orbit coupling are our DFT code's without it, plus the changes that VASP finds in r²SCAN, since our DFT code can't add it with our PAW files that hold 4f electrons in the core."], "caution": "The crystal's structure or ground state is in some doubt; see the notes after the results.", "values": {"static_permittivity": 9.06, "electronic_permittivity": 4.59, "ionic_permittivity": 4.46, "refractive_index": 2.14, "principal_refractive_indices": [2.024, 2.153, 2.246], "birefringence": 0.221, "reflectance_below_the_gap": 0.132, "electronic_polarisability_Å3_per_formula_unit": 13.0, "static_permittivity_tensor": [[11.5, 0, 0], [0, 10.2, 0], [0, 0, 5.42]], "electronic_permittivity_tensor": [[5.04, 0, 0], [0, 4.64, 0], [0, 0, 4.1]], "born_charges_e": [{"site": "Ho", "mean": 3.61, "tensor": [[4.22, 0, 0], [0, 4.0, 0], [0, 0, 2.61]]}, {"site": "S", "mean": -2.47, "tensor": [[-2.44, 0, 0], [0, -3.58, 0], [0, 0, -1.4]]}, {"site": "I", "mean": -1.14, "tensor": [[-1.78, 0, 0], [0, -0.42, 0], [0, 0, -1.21]]}], "infrared_active_frequencies_cm-1": [39, 96, 139, 199, 247, 249], "permittivity_that_each_adds": [0.57, 1.1, 0.2, 1.05, 0.24, 1.3], "other_optical_frequencies_cm-1": [46, 58, 69, 87, 104, 160, 217, 235, 317], "highest_polar_longitudinal_frequency_cm-1": 339}, "structure": {"origin_choice": 2, "cell": {"a": 4.133, "b": 5.307, "c": 9.135}, "sites": [["Ho", "2a", 0.25, 0.25, 0.1209], ["S", "2b", 0.25, 0.75, 0.0724], ["I", "2b", 0.25, 0.75, 0.6393]], "relaxed_in": "r²SCAN+rVV10", "starting_structure": "a calculated one from the Materials Project"}, "ground_state": {"method": "r²SCAN+rVV10", "program": "our DFT code", "energy_above_hull_meV_per_atom": 0, "magnetic_order_without_4f_moments": "none"}, "notes_on_the_results": {"notes": ["Light that passes straight through the layers has indices of 2.153 and 2.246, which differ by 0.093.", "For a field straight across the layers the static permittivity is 5.42. Of the 4.46 that the ions add to the mean permittivity, 1.30 comes from the vibration at 249 cm⁻¹ (kinetic energy 85% S and 15% Ho), 1.10 from that at 96 cm⁻¹ (60% I and 37% Ho) and 1.05 from that at 199 cm⁻¹ (87% S and 12% Ho). The lowest vibration that adds 0.1 or more is at 39 cm⁻¹ (61% I and 34% Ho), and adds 0.57. The polar vibrations' mean frequency, weighted by what each adds and taken over inverse squares, is 89 cm⁻¹.", "The lowest optical vibration's kinetic energy is 61% I and 34% Ho, and the highest one's 97% S.", "The structure's symmetry forbids piezoelectricity.", "The remaining notes are on the crystal's structure and ground state.", "The ground state's band edges weren't searched for again with spin–orbit coupling, so its gap with that may be too wide."]}, "run_times": {"this_property": ["Our DFT code, r²SCAN+rVV10 finite-difference Γ-point phonons with their ground state (6 atoms, 105 k-points): 1.8 min on 16 vCPUs (AMD EPYC).", "Our DFT code, r²SCAN DFPT permittivity and Born charges with their ground state (6 atoms, 105 k-points, 192-point k-mesh for the field's response in a reduced basis, 576-point k-mesh for the sum of the electric susceptibility): 73 s on 16 vCPUs (AMD EPYC).", "Together these used 48 vCPU-minutes."]}}